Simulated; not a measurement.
{"formula": "C6H10N3O6PZn", "space_group": "P-1", "property": "Bader charges", "method": {"name": "r²SCAN+rVV10, with Bader's analysis of the density", "program": "our DFT code", "known_error": "In our tests on over 100 crystals, our DFT code's and VASP's mean charges of an element differed by 0.01 e in the median, and by about 0.3 e at most, in perchlorates, where our DFT code's match a calculation with all the electrons."}, "notes": ["Sites are numbered by element in the order of the structure's list, and are given only where an element's atoms differ by 0.05 e or more.", "A Bader charge is not an oxidation state: in a salt it's usually smaller, and in an alloy it also counts how the atoms share the space.", "Our own script averages the atoms' charges, and gives any maximum of the density on a bond between two like atoms of a non-metal or metalloid to those atoms.", "The remaining notes are on the crystal's structure and ground state.", "The gap in r²SCAN+rVV10 is typically 20 to 30% too narrow, by our tests."], "structure": {"cell": {"a": 5.157, "b": 9.451, "c": 10.668, "alpha": 86.48, "beta": 84.1, "gamma": 76.11}, "sites": [["Zn", "2i", 0.2008, 0.1877, 0.4551], ["C", "2i", 0.0746, 0.529, 0.6587], ["C", "2i", 0.1852, 0.5198, 0.1765], ["C", "2i", 0.3078, 0.3902, 0.2328], ["C", "2i", 0.4253, 0.8554, 0.8476], ["C", "2i", 0.4228, 0.7069, 0.7975], ["C", "2i", 0.49, 0.1615, 0.0181], ["P", "2i", 0.2845, 0.8625, 0.3942], ["O", "2i", 0.0672, 0.7766, 0.4042], ["O", "2i", 0.1609, 0.024, 0.3609], ["O", "2i", 0.25, 0.1683, 1.002], ["O", "2i", 0.3263, 0.8284, 0.0676], ["O", "2i", 0.4313, 0.8432, 0.5127], ["O", "2i", 0.499, 0.8021, 0.2814], ["N", "2i", 0.0554, 0.4328, 0.7542], ["N", "2i", 0.1409, 0.3609, 0.3361], ["N", "2i", 0.1484, 0.9491, 0.8473], ["H", "2i", 0.0119, 0.9027, 0.9042], ["H", "2i", 0.0801, 0.9625, 0.7579], ["H", "2i", 0.1413, 0.0498, 0.8813], ["H", "2i", 0.1884, 0.334, 0.7608], ["H", "2i", 0.2426, 0.5173, 0.5878], ["H", "2i", 0.2493, 0.5841, 0.0979], ["H", "2i", 0.3029, 0.6517, 0.8656], ["H", "2i", 0.3209, 0.7296, 0.711], ["H", "2i", 0.4231, 0.8127, 0.1944], ["H", "2i", 0.4421, 0.0911, 0.214]], "relaxed_in": "r²SCAN+rVV10", "starting_structure": "a measured one from the Crystallography Open Database"}, "values": {"mean_charges_e": {"Zn": 1.36, "C": 0.67, "P": 3.88, "O": -1.44, "N": -1.28, "H": 0.32}, "charges_of_unlike_sites_e": {"C1": 1.11, "C2": 0.4, "C3": 0.43, "C4": 0.29, "C5": 0.03, "C6": 1.75, "O1": -1.51, "O2": -1.52, "O3": -1.28, "O4": -1.27, "O5": -1.53, "O6": -1.49, "N1": -1.35, "N2": -1.34, "N3": -1.15, "H1": 0.51, "H2": 0.51, "H3": 0.5, "H4": 0.54, "H5": 0.13, "H6": 0.13, "H7": 0.04, "H8": 0.07, "H9": 0.66, "H10": 0.11}, "mean_basin_volumes_Å3": {"Zn": 10.8, "C": 8.2, "P": 2.8, "O": 16.7, "N": 13.5, "H": 4.2}}, "ground_state": {"method": "r²SCAN+rVV10", "program": "our DFT code", "energy_above_hull_meV_per_atom": 120, "magnetic_order": "none"}, "notes_on_the_results": {"notes": ["The basins leave out 2% of the cell, where the density is under 0.001 electrons per bohr³."]}, "run_times": {"this_property": ["Our DFT code, r²SCAN+rVV10 single point with Bader charges (54 atoms, 84 k-points): 80 s on 16 vCPUs (Intel Xeon)."]}}